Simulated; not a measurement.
{"formula": "LaMnNi3Al", "space_group": "P-6m2", "property": "Bader charges", "method": {"name": "r²SCAN, with Bader's analysis of the density", "program": "our DFT code", "known_error": "In our tests on over 100 crystals, our DFT code's and VASP's mean charges of an element differed by 0.01 e in the median, and by about 0.3 e at most, in perchlorates, where our DFT code's match a calculation with all the electrons."}, "notes": ["A Bader charge is not an oxidation state: in a salt it's usually smaller, and in an alloy it also counts how the atoms share the space.", "Our own script averages the atoms' charges, and gives any maximum of the density on a bond between two like atoms of a non-metal or metalloid to those atoms.", "Electrons between the atoms, as in an electride, count as an atom's unless the density has a maximum there.", "The remaining notes are on the crystal's structure and ground state.", "r²SCAN can give a metal moments that are too large, or that the real one lacks, and can choose the wrong order."], "structure": {"cell": {"a": 5.295, "c": 3.86}, "sites": [["La", "1a", 0, 0, 0], ["Mn", "1c", "1/3", "2/3", 0], ["Ni", "3k", 0.5009, 0.4991, 0.5], ["Al", "1e", "2/3", "1/3", 0]], "relaxed_in": "r²SCAN", "starting_structure": "a calculated one from the Materials Project"}, "values": {"mean_charges_e": {"La": 1.39, "Mn": 0.33, "Ni": -1.02, "Al": 1.35}, "mean_basin_volumes_Å3": {"La": 20.9, "Mn": 12.7, "Ni": 17.2, "Al": 8.6}}, "ground_state": {"method": "r²SCAN", "program": "our DFT code", "energy_above_hull_meV_per_atom": 58, "magnetic_order": "ferromagnetic"}, "run_times": {"this_property": ["Our DFT code, r²SCAN single point with Bader charges (6 atoms, 1,872 k-points, spin-polarised): 1.9 min on 4 vCPUs (AMD EPYC)."]}}